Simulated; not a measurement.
{"step": "N• + H₂ → N–H + H", "site": "a dangling bond on N, backed by two Si", "place": "4.8 Å into the amorphous Si₃N₄ from interface 2, the N face, (000-1), of Al₀.₂₅Ga₀.₇₅N under Si₃N₄", "stack": "Si₃N₄ on the polar faces of Al₀.₂₅Ga₀.₇₅N", "series": ["the step X• + H₂ → X–H + H (X is the site's own atom), at the dangling bonds in a stack of Si₃N₄ on the polar faces of Al₀.₂₅Ga₀.₇₅N", "X• + H₂ → X–H + H (X is the site's own atom), at the dangling bond that H180 leaves in a stack of Si₃N₄ on the polar faces of Al₀.₂₅Ga₀.₇₅N, and in stacks of the same bonding, by the channel's share of Al"], "model": "The clean cell has 292 atoms and is 11.5 × 11.5 Å in the plane. It repeats 12 Å of Al₀.₂₅Ga₀.₇₅N and 11 Å of amorphous Si₃N₄, with no vacuum. In the plane the Al₀.₂₅Ga₀.₇₅N has r²SCAN's lattice constant of GaN (a = 3.184 Å). About a quarter of each plane's cations are Al, at random, but its band edges are an ordered alloy's. The film is one small network of about 3.0 g/cm³, which stands in for the glass. 10% of its atoms are H, which its band edges and permittivity leave out. Interface 1 has ten Ga–N and three Al–N bonds to the film. Interface 2 has seven N–Si bonds to the film, with three threefold N atoms left unbonded to it. Both faces' bonding was chosen by counting electrons, to fill every bond and to offset the crystal's polarisation. In r²SCAN the highest filled level, which lies mostly on N in the film, is 0.5 eV over the channel's valence edge. The cell has one twofold N atom, five fourfold N atoms and one fivefold Si atom. The cell has the bonds of a model of Si₃N₄ on the polar faces of GaN. That is one of 48 networks that were annealed by switching bonds under a model of springs, with 21 H atoms on chosen sorts of site. The learned potential PET-MAD relaxed the lowest, and r²SCAN chose among eight for a low energy, a clean gap, a small field in the channel and a usual density. The cell was aged until 47 anneals and pushes with PET-MAD proposed nothing that r²SCAN put 0.01 eV lower. r²SCAN then relaxed its atoms and its period. A real interface has many local structures, and this is only one.", "method": "Plane-wave PAW DFT in our DFT code, with waves that fade out about a cutoff of 510 eV and end at 561, the one k-point (¼, ¼, ¼) and 0.01 eV of Gaussian smearing. A model of springs sketched routes for this step, with its possible partners and the sides from which they meet. A learned potential followed those, and proposed 2 routes. The meta-GGA r²SCAN took a single point at each one's top, and relaxed the ends of each, with all atoms free in a fixed lattice. It ran a climbing-image nudged elastic band of five inner images on 2 of them, and the one with about the lowest top is given, with a preference for the named bonds and for low ends. The screened hybrid HSE06 then relaxed that route's ends and band again. The values in the double range-separated hybrid HISS and the long-range corrected hybrid LC-ωPBE are single points on HSE06's structures. The values in r²SCAN+rVV10 and the GGA RPBE are single points on r²SCAN's structures. The periodic images of each stage's fitted dipole are removed by this study's own model of layered dielectrics. Every functional's start, top and end were solved with a search for lower electronic states. This is one step at one site of one model, and another mechanism can be lower. The energies have no vibrations, tunnelling or temperature.", "known_errors": "Against 10 measured activation energies of H₂'s reaction with dangling bonds and of the H's loss, with zero-point terms, HSE06 was 0.35 eV off on average (16% of their size). That missed our marks, but beat predicting no change between like cases. The others' mean misses were: HISS 0.36 eV (17%), r²SCAN 0.39 eV (18%). At the Si and Ge of a channel, its barriers counted from H₂ in the gas were on average 0.33 eV too low (21%), and its energies to free an H atom 0.48 eV too high (18%). Some of the measured barriers count from H₂ dissolved in the oxide, which could move that first error by 0.1 eV (6%) either way. Those are all in Si, SiGe, SiC or SiO₂, and no other material's, passivant's or step's energy was checked. In 162 cases drawn at random, a wider search from another seed found a top over 0.1 eV lower in r²SCAN for 11, by up to 1.05 eV (65% of its barrier). In 124 cases, VASP's r²SCAN barrier on the same structures differed by 0.01 eV on average (0.9%). A site alone was relaxed once from the clean stack's structure, with no search for lower forms. ", "conventions": "The reaction energy is the end's less the start's. Each is this route's own local minimum, with the reactants or the products side by side, and their lowest form can lie well under it. Atoms keep their numbers in the clean stack, but for added ones and the site's own H, which follow those, and z runs across the layers. Each near atom is given in one periodic image, so a bond may cross the cell's edge. An IAO charge is an atom's charge in our DFT code's intrinsic atomic orbitals.", "bonds_in_HSE06": {"broken": ["H293–H294"], "formed": ["N179–H293"]}, "barrier_eV": {"HSE06": 0.07, "HISS": 0.17, "LC-ωPBE": 0.17, "r²SCAN": 0.06, "r²SCAN+rVV10": 0.06, "RPBE": 0.01}, "reverse_barrier_eV": {"HSE06": 0.52, "HISS": 0.62, "LC-ωPBE": 0.7, "r²SCAN": 0.4, "r²SCAN+rVV10": 0.42, "RPBE": 0.26}, "reaction_energy_eV": {"HSE06": -0.44, "HISS": -0.45, "LC-ωPBE": -0.53, "r²SCAN": -0.34, "r²SCAN+rVV10": -0.36, "RPBE": -0.25}, "eV over the neutral dangling bond alone and H₂ in the gas": {"start": {"HSE06": 0.48, "HISS": 0.41, "LC-ωPBE": 0.43, "r²SCAN": 0.42, "r²SCAN+rVV10": 0.3, "RPBE": 0.84}, "top": {"HSE06": 0.55, "HISS": 0.58, "LC-ωPBE": 0.6, "r²SCAN": 0.48, "r²SCAN+rVV10": 0.35, "RPBE": 0.85}, "end": {"HSE06": 0.04, "HISS": -0.04, "LC-ωPBE": -0.1, "r²SCAN": 0.08, "r²SCAN+rVV10": -0.06, "RPBE": 0.59}}, "eV over the neutral passivated site alone and a free H atom": {"start": {"HSE06": 0.69, "HISS": 0.68, "LC-ωPBE": 0.78, "r²SCAN": 0.4, "r²SCAN+rVV10": 0.33, "RPBE": 0.66}, "top": {"HSE06": 0.77, "HISS": 0.85, "LC-ωPBE": 0.95, "r²SCAN": 0.46, "r²SCAN+rVV10": 0.38, "RPBE": 0.68}, "end": {"HSE06": 0.25, "HISS": 0.23, "LC-ωPBE": 0.25, "r²SCAN": 0.06, "r²SCAN+rVV10": -0.04, "RPBE": 0.41}}, "reaction_energy_between_the_separated_parts_eV": {"HSE06": -0.21, "HISS": -0.28, "LC-ωPBE": -0.35, "r²SCAN": 0.02, "r²SCAN+rVV10": -0.03, "RPBE": 0.18}, "agreement_of_the_functionals": {"spread_of_the_barrier": "0.16 eV, where HSE06's barrier is 0.07 eV", "all_give_the_reaction_energy_one_sign": true}, "paths": {"HSE06": {"distance_along_it_angstrom": [0.0, 0.62, 1.15, 1.69, 2.18, 2.77, 3.35], "uncorrected_energy_eV": [0.0, 0.02, 0.02, 0.07, -0.36, -0.41, -0.44], "lengths_angstrom": {"N179–H293": [2.41, 2.06, 1.97, 1.49, 1.03, 1.02, 1.02], "H293–H294": [0.74, 0.74, 0.75, 0.81, 1.46, 1.66, 1.93]}}, "r²SCAN": {"distance_along_it_angstrom": [0.0, 0.57, 1.02, 1.61, 2.12, 2.64, 3.29], "uncorrected_energy_eV": [0.0, 0.01, 0.02, 0.06, -0.26, -0.3, -0.34], "lengths_angstrom": {"N179–H293": [2.39, 2.05, 1.93, 1.49, 1.04, 1.03, 1.02], "H293–H294": [0.74, 0.74, 0.75, 0.82, 1.44, 1.56, 1.95]}}}, "hydrogen's_vibrations_in_r²SCAN": {"moving_atoms_with_all_others_held": ["H293", "H294"], "harmonic_modes_per_cm": {"start": [263, 357, 476, 540, 630, 4373], "top": ["251i", 267, 497, 773, 953, 2722], "end": [250, 400, 405, 545, 1161, 3270], "H₂ in the gas": [4437]}, "zero_point_energy_to_add_eV": {"barrier": {"H": -0.088, "D": -0.063}, "top_over_H₂_in_the_gas": {"H": 0.05, "D": 0.03}, "reverse_barrier": {"H": -0.051, "D": -0.036}, "reaction_energy": {"H": -0.038, "D": -0.027}}}, "rates": {"about": "Estimates as (kT/h) exp(−barrier/kT), with any zero-point term above, and with no entropy or tunnelling. They are for atoms that already lie as at that end, so the supply of a reactant isn't in them. A barrier under 0.15 eV has none, nor has a path with no top between its ends, or an end that is held or that lies over a dip. The isotope ratio is from the harmonic partition functions of the modes above. An error of 0.1 eV is a factor of 18 at 125 °C, and of 6 at 400 °C.", "reverse at 125 °C": {"log10_per_second": {"HSE06": 7.0, "HISS": 5.7, "LC-ωPBE": 4.7, "r²SCAN": 8.5, "r²SCAN+rVV10": 8.2, "RPBE": 10.3}, "spread_in_decades": 5.6, "rate_over_that_with_D_for_every_moving_H": 2.0}, "reverse at 400 °C": {"log10_per_second": {"HSE06": 9.6, "HISS": 8.9, "LC-ωPBE": 8.3, "r²SCAN": 10.5, "r²SCAN+rVV10": 10.4, "RPBE": 11.6}, "spread_in_decades": 3.3, "rate_over_that_with_D_for_every_moving_H": 1.7}}, "electrons_in_HSE06": {"gap of Al₀.₂₅Ga₀.₇₅N, eV": 3.72, "start": {"iao_charges": {"H293": 0.01, "H294": 0.0, "N179": -0.8}, "hirshfeld_spins": {"N179": 0.66, "N251": 0.12}, "localised orbitals over the valence edge of Al₀.₂₅Ga₀.₇₅N": [{"eV": 2.44, "spin": "down", "filling": 0.0, "largest_shares": {"N179": 0.6, "N251": 0.11}}]}, "top": {"iao_charges": {"H293": 0.06, "H294": 0.05, "N179": -0.86}, "hirshfeld_spins": {"N179": 0.51, "H294": 0.18}, "localised orbitals over the valence edge of Al₀.₂₅Ga₀.₇₅N": [{"eV": 2.57, "spin": "down", "filling": 0.0, "largest_shares": {"N179": 0.43, "H294": 0.2, "H293": 0.09}}]}, "end": {"iao_charges": {"H293": 0.31, "H294": -0.03, "N179": -1.02}, "hirshfeld_spins": {"H294": 0.63}, "localised orbitals over the valence edge of Al₀.₂₅Ga₀.₇₅N": [{"eV": 0.73, "spin": "up", "filling": 1.0, "largest_shares": {"H294": 0.22, "N177": 0.15, "N169": 0.07, "N235": 0.05}}, {"eV": 4.86, "spin": "down", "filling": 0.0, "largest_shares": {"H294": 0.47}}]}}, "ends_in_HSE06": {"start": [{"atom": "H293", "bonds_angstrom": {"H294": 0.743}}, {"atom": "H294", "bonds_angstrom": {"H293": 0.743}}, {"atom": "N179", "bonds_angstrom": {"Si226": 1.68, "Si210": 1.716}, "bond_angles_degrees": [149.9]}], "end": [{"atom": "H293", "bonds_angstrom": {"N179": 1.02}}, {"atom": "H294", "bonds_angstrom": {}}, {"atom": "N179", "bonds_angstrom": {"H293": 1.02, "Si226": 1.706, "Si210": 1.732}, "bond_angles_degrees": [103.4, 112.7, 140.9]}]}, "near_atoms_in_HSE06_angstrom": {"start": {"H294": [-0.17, 0.76, 0.23], "H293": [0.08, 0.13, -0.06], "H178": [-1.91, 0.03, -0.47], "N179": [1.54, 0.22, 1.86], "N280": [1.83, -0.18, -1.66], "N270": [-1.46, -1.91, 0.63], "N278": [-1.02, -0.64, -2.27], "N177": [-2.64, 0.32, 0.18], "Si231": [0.56, -0.3, -2.85], "Si223": [-2.38, -0.73, 1.61], "Si210": [1.82, 1.89, 1.56], "N257": [0.11, 2.43, 1.84], "N169": [0.93, 2.31, -1.81], "Si199": [2.33, 1.44, -1.37], "Si226": [2.1, -1.36, 1.89], "H170": [0.75, 3.09, -1.2], "N235": [-1.88, 0.47, 2.83], "N277": [3.01, -1.7, 0.44], "N264": [2.77, 2.18, 0.08], "N282": [1.14, -2.82, 1.96], "N251": [2.71, -1.08, 3.63], "N279": [2.69, 3.0, 2.55]}, "top, those over 0.1 Å from the start": {"H294": [0.0, 0.0, 0.0], "H293": [0.42, 0.12, 0.68], "N179": [1.46, 0.22, 1.76]}, "end, those over 0.1 Å from the start": {"H294": [-0.35, 1.16, -0.34], "H293": [0.53, 0.14, 1.03], "N179": [1.38, 0.2, 1.6]}}, "other_routes_in_r²SCAN": ["It came to the given one's energies again."], "run_times": ["r²SCAN relaxation in our DFT code (292 atoms): 58 s on 16 vCPUs (AMD EPYC).", "r²SCAN single point with a search for lower states in our DFT code, 5 runs (291 to 293 atoms): 137 to 320 s each on 16 vCPUs (AMD EPYC, Intel Xeon).", "sketches of the reaction's routes from a model of springs: 4 s on 2 vCPUs (AMD EPYC).", "searches for saddles and their ends with a learned potential, and not DFT (293 atoms): 46 s on one shared H100.", "r²SCAN single point in our DFT code, 2 runs (293 atoms): 79 to 135 s each on 16 vCPUs (AMD EPYC).", "r²SCAN relaxation of a reaction's end in our DFT code, 5 runs (291 to 293 atoms): 159 to 390 s each on 16 vCPUs (AMD EPYC, Intel Xeon).", "r²SCAN elastic band in our DFT code, 2 runs (293 atoms): 897 to 1,581 s each on 32 vCPUs (AMD EPYC).", "HSE06 relaxation in our DFT code (292 atoms): 342 s on 16 vCPUs (AMD EPYC).", "HSE06 single point with a search for lower states in our DFT code, 5 runs (291 to 293 atoms): 37 to 57 s each on one H200.", "HSE06 relaxation of a reaction's end in our DFT code, 3 runs (291 to 293 atoms): 20 to 78 s each on one H200.", "HSE06 elastic band in our DFT code (293 atoms): 212 s on one H200.", "HISS single point with a search for lower states in our DFT code, 5 runs (291 to 293 atoms): 48 to 88 s each on one H200.", "RPBE single point with a search for lower states in our DFT code, 5 runs (291 to 293 atoms): 109 to 296 s each on 16 vCPUs (AMD EPYC, Intel Xeon).", "r²SCAN+rVV10 single point with a search for lower states in our DFT code, 5 runs (291 to 293 atoms): 171 to 480 s each on 16 vCPUs (AMD EPYC, Intel Xeon).", "LC-ωPBE single point with a search for lower states in our DFT code, 5 runs (291 to 293 atoms): 66 to 122 s each on one H200.", "r²SCAN displacements of hydrogen in our DFT code, 3 runs (293 atoms): 544 to 1,134 s each on 16 vCPUs (AMD EPYC, Intel Xeon)."]}